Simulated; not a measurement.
{"material": "amorphous SiO₂/largely crystalline HfO₂ with an oxide layer of 75% U and 25% Be", "family": "dipole layers between amorphous silica and largely crystalline hafnia", "design": {"dopant": "Be", "codopant": "U", "share": 75}, "added_cations_1e14_per_cm2": {"Be": 1.81, "U": 5.44}, "method": "Learned potentials made this structure. NEP89 quenched the two films, and PET-MAD relaxed them, and then, with every mass set to 25 u, melted the middle of the stack at 5000 K, held it at 3200 K for 4.5 ps, cooled it to 1400 K in 9 ps and then to 100 K, and relaxed it. r²SCAN at 500 eV (PAW, Γ point, dipole correction) then relaxed it for up to 12 steps, towards 0.12 eV/Å. Atoms tagged 0 stayed where the potentials put them, and those tagged 2 moved as one body. The undoped stacks' and crystalline oxides' values were calculated beforehand in the DFT code, with the same PAW files. A threshold shift is the vacuum step of a blank, which is the same stack with a layer of HfO₂, less this stack's.", "check_against_measurements": "This method missed its check: for six elements, differences between mean shifts were 0.32 V off, where 0.25 was allowed and predicting no change gives 0.44. That supports a large change's direction, and not its size. The other quantities are unchecked. No measured shift was compared for Be. No measured shift was compared for U.", "limits": "There is no silicon channel, gate metal or fixed charge, and the layer was put at the interface by hand. The potentials have no explicit long-range electrostatics. PET-MAD's energies favour large dipoles more than r²SCAN's do, so it probably exaggerates differences between layers. The slab's free faces can set its gap. The melt's height is fixed by an assumed volume for each oxide, which the added thickness mostly repeats.", "note": "This is one small glass. Its step scatters from glass to glass by 0.6 to 1.2 V, depending on the layer, so only the mean of many is a prediction. A state's shares are as the DFT code divides it among the atoms, and another division would give other shares.", "zero_of_the_shifts": "The blank only adds HfO₂ to HfO₂, which should shift nothing, yet its vacuum step lies 0.26 ± 0.05 V from that of the stack with no layer, for an unknown cause. So the zero of these shifts is unsure by about that much, and those from the blank were mostly more negative than the measured ones. This layer's mean shift is negative from the blank and positive from the stack with no layer, so the calculation doesn't show which way it moves a threshold.", "threshold_shift_of_all_cells_V": {"mean": -0.044, "standard_error": 0.062, "cells": 123, "mean_from_the_stack_with_no_layer": 0.228}, "r2SCAN": {"vacuum_step_hafnia_less_silica_eV": -1.516, "slab_gap_eV": 1.789, "highest_filled_state_shares": {"Si": 0.0, "O": 0.95, "Hf": 0.05, "U": 0.0, "Be": 0.0}, "lowest_empty_state_shares": {"Si": 0.0, "O": 0.12, "Hf": 0.0, "U": 0.87, "Be": 0.0}, "threshold_shift_V": -0.416, "largest_force_left_eV_per_angstrom": 0.11, "dopants": {"Be": {"effective_coordination_number": 3.69, "oxygen_bond_angstrom": 1.61, "share_of_its_oxygens_on_Si": 0.25, "share_of_its_oxygens_on_Hf": 0.38}, "U": {"effective_coordination_number": 4.68, "oxygen_bond_angstrom": 2.016, "share_of_its_oxygens_on_Si": 0.13, "share_of_its_oxygens_on_Hf": 0.67}}, "Si_O_Si_bridges": 43, "oxygens_on_one_Si": 10, "O_O_bonds": 0}, "structure_from_the_learned_potentials": {"cell_angstrom": [10.5, 10.5, 30.0], "elements": "Si O O O O Si Si O O O Si O Si O O Si Si O Si Si O O O O O O O Si O O Si O O O O O O O Si O Si Si O O Si O Si O O O O Si O O O O Si O O O Si O O Si O O Si O O Si Si Si O Hf Hf O O O O O O O O Hf O Hf O O O O O Hf O Hf O Hf O O O O O Hf Hf O O Hf Hf O O O O O Hf Hf O O O O Hf Hf O O O O Hf Hf O O O O Hf Hf O O Hf Hf O Hf Hf O O O Hf O U O O O U O O O O Be O O O O O U O O Be U O O O U O O O U", "tags": "0000010110110111001010101011001011000011011001010110110111100001101001002212221211111122212121211221211122121112221111221221121112222221122122111111111111111111111111111111", "positions_angstrom": [[2.89, 8.423, 5.895], [7.888, 6.806, 6.243], [8.286, 2.009, 7.221], [9.665, 8.575, 5.747], [4.387, 8.602, 5.319], [9.384, 3.255, 11.696], [6.776, 9.222, 8.776], [4.22, 3.347, 9.873], [8.403, 7.068, 13.386], [8.072, 8.752, 7.912], [8.864, 7.708, 11.979], [0.049, 4.053, 12.572], [1.938, 3.24, 6.962], [6.318, 8.133, 9.915], [3.422, 4.162, 14.028], [9.353, 5.566, 9.988], [1.843, 8.073, 8.436], [3.144, 2.26, 6.482], [6.504, 5.602, 16.433], [1.388, 6.0, 6.436], [6.272, 2.248, 10.852], [4.971, 0.527, 5.73], [10.436, 8.05, 11.955], [1.742, 9.541, 5.537], [8.098, 3.158, 12.603], [8.966, 5.626, 8.431], [8.495, 6.655, 10.811], [8.445, 7.439, 14.944], [0.643, 9.047, 7.895], [0.4, 2.81, 6.658], [0.48, 1.146, 10.197], [2.182, 4.626, 6.199], [1.967, 8.115, 10.032], [9.729, 3.317, 15.556], [7.006, 9.18, 5.484], [5.868, 2.868, 6.174], [1.496, 6.551, 7.968], [10.315, 5.756, 6.139], [1.183, 8.84, 11.284], [9.0, 4.035, 10.348], [8.16, 8.385, 6.318], [6.645, 2.39, 12.466], [6.73, 8.2, 19.22], [10.125, 0.452, 6.267], [8.85, 5.644, 6.808], [1.999, 1.725, 10.309], [0.329, 9.528, 6.357], [1.754, 6.028, 13.035], [4.987, 1.571, 8.233], [10.022, 1.844, 11.292], [2.264, 9.153, 12.419], [9.874, 1.693, 7.239], [0.505, 10.117, 10.602], [5.315, 9.352, 12.071], [2.157, 7.042, 5.459], [7.973, 9.046, 11.854], [6.564, 9.278, 11.095], [0.367, 5.764, 10.577], [6.909, 10.41, 9.891], [5.635, 9.435, 7.649], [4.702, 1.822, 6.641], [6.578, 3.609, 8.535], [3.113, 8.473, 7.512], [1.156, 5.118, 11.869], [9.722, 6.614, 15.481], [1.97, 3.516, 8.547], [2.636, 3.191, 9.982], [10.328, 1.296, 8.724], [8.047, 4.34, 6.344], [5.582, 2.623, 9.415], [7.188, 3.207, 7.066], [5.518, 9.542, 6.036], [3.42, 2.046, 22.853], [10.419, 0.576, 24.246], [4.884, 7.223, 19.163], [6.915, 2.046, 22.858], [5.164, 4.533, 24.623], [5.17, 6.974, 24.674], [8.704, 8.725, 21.002], [5.171, 9.783, 24.619], [5.319, 5.03, 15.486], [8.947, 5.115, 18.827], [10.281, 0.782, 18.605], [3.508, 10.021, 20.522], [5.23, 3.284, 21.064], [1.604, 7.482, 19.34], [10.416, 4.574, 22.666], [10.414, 7.297, 22.861], [10.424, 9.825, 22.662], [3.285, 8.631, 19.062], [1.672, 9.78, 24.617], [3.902, 9.272, 13.439], [3.416, 4.574, 22.667], [3.582, 4.362, 20.46], [10.417, 2.048, 22.86], [6.863, 4.354, 20.502], [8.295, 1.534, 16.609], [3.417, 7.295, 22.863], [8.665, 4.533, 24.621], [5.342, 5.676, 20.415], [6.922, 7.293, 22.854], [10.452, 10.122, 20.493], [6.873, 8.916, 17.109], [10.477, 8.712, 19.102], [1.671, 1.722, 24.669], [3.42, 0.576, 24.244], [7.965, 0.509, 14.855], [8.663, 6.978, 24.681], [5.195, 0.521, 20.42], [4.256, 7.551, 14.43], [7.291, 10.434, 18.479], [3.423, 9.82, 22.662], [6.918, 5.827, 24.25], [8.666, 3.163, 23.148], [1.332, 4.573, 15.737], [3.542, 0.699, 17.975], [7.049, 2.918, 18.957], [1.673, 3.604, 21.018], [6.916, 0.578, 24.248], [8.667, 8.413, 23.146], [0.209, 3.354, 18.596], [1.665, 4.53, 24.622], [8.671, 9.786, 24.614], [8.081, 6.104, 20.907], [10.399, 4.376, 20.436], [1.667, 8.411, 23.145], [7.006, 0.97, 13.203], [9.844, 0.993, 14.335], [6.212, 10.386, 15.918], [5.165, 1.726, 24.676], [5.166, 3.165, 23.148], [5.17, 8.411, 23.147], [1.661, 6.972, 24.675], [6.918, 9.823, 22.665], [10.412, 5.826, 24.251], [6.813, 9.919, 20.473], [8.605, 0.703, 20.535], [1.668, 3.164, 23.146], [3.414, 5.825, 24.253], [7.02, 7.055, 15.711], [8.665, 1.726, 24.675], [6.918, 4.571, 22.666], [1.849, 1.948, 18.478], [8.631, 7.71, 17.651], [3.044, 5.718, 14.895], [3.229, 9.476, 15.627], [1.992, 1.77, 13.668], [1.762, 1.789, 16.452], [10.013, 5.064, 16.844], [0.28, 6.315, 20.38], [6.006, 5.887, 17.938], [0.63, 6.312, 17.819], [5.644, 3.241, 13.323], [5.06, 3.64, 14.65], [3.194, 3.281, 18.877], [2.272, 4.201, 11.166], [8.394, 9.046, 15.289], [5.057, 8.523, 20.994], [5.024, 8.207, 17.192], [8.762, 7.168, 19.477], [7.921, 4.787, 16.453], [4.271, 0.63, 14.061], [3.926, 8.111, 16.049], [8.55, 1.745, 18.593], [8.717, 3.409, 20.999], [1.787, 0.681, 20.191], [4.758, 2.572, 15.867], [3.979, 0.83, 16.022], [1.642, 8.699, 21.055], [3.068, 6.096, 19.516], [2.802, 6.923, 16.327], [0.695, 2.511, 14.646]]}, "structure_after_r2SCAN": {"cell_angstrom": [10.5, 10.5, 30.0], "elements": "Si O O O O Si Si O O O Si O Si O O Si Si O Si Si O O O O O O O Si O O Si O O O O O O O Si O Si Si O O Si O Si O O O O Si O O O O Si O O O Si O O Si O O Si O O Si Si Si O Hf Hf O O O O O O O O Hf O Hf O O O O O Hf O Hf O Hf O O O O O Hf Hf O O Hf Hf O O O O O Hf Hf O O O O Hf Hf O O O O Hf Hf O O O O Hf Hf O O Hf Hf O Hf Hf O O O Hf O U O O O U O O O O Be O O O O O U O O Be U O O O U O O O U", "tags": "0000010110110111001010101011001011000011011001010110110111100001101001002212221211111122212121211221211122121112221111221221121112222221122122111111111111111111111111111111", "positions_angstrom": [[2.89, 8.423, 5.895], [7.888, 6.806, 6.243], [8.286, 2.009, 7.221], [9.665, 8.575, 5.747], [4.387, 8.602, 5.319], [9.253, 3.288, 11.694], [6.776, 9.222, 8.776], [4.192, 3.353, 9.875], [8.219, 6.776, 13.098], [8.072, 8.752, 7.912], [8.795, 7.716, 11.916], [-0.083, 4.051, 12.599], [1.938, 3.24, 6.962], [6.298, 8.142, 9.918], [3.241, 3.789, 13.98], [9.276, 5.628, 9.982], [1.843, 8.073, 8.436], [3.144, 2.26, 6.482], [6.362, 5.182, 16.31], [1.388, 6.0, 6.436], [6.262, 2.283, 10.798], [4.971, 0.527, 5.73], [10.366, 8.044, 12.028], [1.742, 9.541, 5.537], [8.071, 2.933, 12.684], [8.966, 5.626, 8.431], [8.524, 6.921, 10.556], [8.227, 6.999, 14.69], [0.643, 9.047, 7.895], [0.4, 2.81, 6.658], [0.471, 1.14, 10.185], [2.182, 4.626, 6.199], [1.881, 8.121, 10.042], [9.668, 2.682, 15.566], [7.006, 9.18, 5.484], [5.868, 2.868, 6.174], [1.496, 6.551, 7.968], [10.315, 5.756, 6.139], [1.094, 8.828, 11.297], [8.706, 4.215, 10.514], [8.16, 8.385, 6.318], [6.557, 2.315, 12.409], [6.529, 7.904, 18.877], [10.125, 0.452, 6.267], [8.85, 5.644, 6.808], [2.024, 1.628, 10.234], [0.329, 9.528, 6.357], [1.728, 5.924, 12.979], [4.987, 1.571, 8.233], [10.016, 1.979, 11.183], [2.194, 9.082, 12.426], [9.874, 1.693, 7.239], [0.401, 10.134, 10.685], [5.222, 9.237, 12.042], [2.157, 7.042, 5.459], [7.871, 9.051, 12.001], [6.508, 9.283, 11.105], [0.293, 5.702, 10.58], [6.916, 10.4, 9.919], [5.635, 9.435, 7.649], [4.702, 1.822, 6.641], [6.578, 3.609, 8.535], [3.113, 8.473, 7.512], [1.063, 5.014, 11.842], [9.499, 6.137, 15.146], [1.97, 3.516, 8.547], [2.615, 3.124, 9.965], [10.328, 1.296, 8.724], [8.047, 4.34, 6.344], [5.555, 2.65, 9.386], [7.188, 3.207, 7.066], [5.518, 9.542, 6.036], [3.091, 1.766, 22.403], [10.09, 0.296, 23.796], [4.632, 6.951, 18.92], [6.586, 1.766, 22.407], [4.836, 4.253, 24.173], [4.842, 6.695, 24.224], [8.431, 8.472, 20.584], [4.842, 9.503, 24.169], [5.018, 4.714, 15.52], [8.742, 4.814, 18.452], [9.959, 0.491, 18.101], [3.192, 9.813, 20.018], [4.927, 3.016, 20.568], [1.357, 7.2, 18.885], [10.088, 4.294, 22.216], [10.085, 7.017, 22.41], [10.096, 9.545, 22.212], [3.03, 8.335, 18.627], [1.343, 9.5, 24.167], [3.832, 9.091, 13.405], [3.088, 4.295, 22.217], [3.265, 4.097, 20.066], [10.089, 1.769, 22.41], [6.526, 4.12, 19.969], [7.887, 1.046, 16.134], [3.089, 7.015, 22.413], [8.337, 4.254, 24.171], [4.984, 5.442, 20.198], [6.593, 7.013, 22.404], [10.158, 9.843, 20.075], [6.663, 8.537, 16.755], [10.178, 8.42, 18.678], [1.343, 1.442, 24.219], [3.092, 0.296, 23.794], [7.764, 0.027, 14.42], [8.335, 6.698, 24.23], [4.916, 0.259, 20.104], [4.026, 7.235, 14.286], [6.898, 10.168, 18.038], [3.095, 9.54, 22.212], [6.589, 5.547, 23.8], [8.337, 2.884, 22.698], [1.102, 4.265, 15.465], [3.26, 0.386, 17.948], [6.753, 2.574, 18.458], [1.35, 3.296, 20.565], [6.588, 0.298, 23.798], [8.338, 8.133, 22.695], [-0.063, 3.072, 18.209], [1.336, 4.25, 24.172], [8.343, 9.506, 24.163], [7.816, 5.792, 20.499], [10.062, 4.118, 20.072], [1.338, 8.131, 22.695], [6.754, 0.792, 12.932], [9.673, 0.538, 14.029], [5.922, 9.835, 15.408], [4.837, 1.447, 24.226], [4.838, 2.886, 22.698], [4.842, 8.132, 22.696], [1.333, 6.692, 24.225], [6.589, 9.543, 22.215], [10.084, 5.546, 23.801], [6.514, 9.669, 20.07], [8.301, 0.432, 20.044], [1.34, 2.884, 22.696], [3.086, 5.545, 23.803], [6.814, 6.573, 15.448], [8.337, 1.446, 24.225], [6.59, 4.291, 22.216], [1.569, 1.709, 18.154], [8.379, 7.354, 17.249], [2.878, 5.416, 14.769], [3.139, 9.204, 15.531], [1.653, 1.528, 13.141], [1.731, 1.446, 16.106], [9.808, 4.648, 16.561], [0.031, 6.046, 19.981], [6.071, 5.42, 17.908], [0.347, 6.03, 17.453], [5.592, 3.151, 13.314], [4.855, 3.347, 14.607], [2.891, 3.077, 18.421], [2.155, 4.06, 11.177], [8.185, 8.602, 15.024], [4.748, 8.275, 20.545], [4.879, 7.692, 16.921], [8.538, 6.902, 19.111], [7.709, 4.284, 16.136], [3.935, 0.523, 13.987], [3.717, 7.76, 15.865], [8.24, 1.438, 18.102], [8.35, 3.134, 20.533], [1.412, 0.459, 19.845], [4.7, 2.247, 15.817], [3.88, 0.539, 15.965], [1.347, 8.446, 20.585], [2.805, 5.824, 19.106], [2.565, 6.644, 16.201], [0.489, 2.086, 14.343]]}, "run_times": ["melt and quench of 2 cells with the learned potential PET-MAD, 64 runs (172 atoms): 2,895 to 4,950 s each on 4 vCPUs (AMD EPYC, Intel Xeon).", "r²SCAN relaxation, 128 runs (172 atoms): 465 to 4,455 s each on 16 vCPUs (AMD EPYC, Intel Xeon).", "HSE06 single point, 4 runs (172 atoms): 569 to 924 s each on 16 vCPUs (AMD EPYC)."]}